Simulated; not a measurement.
{"formula": "Y4Ga2O9", "space_group": "P2_1/c", "property": "spin–orbit splittings at the band edges", "method": {"name": "r²SCAN with spin–orbit coupling", "program": "dft", "known_error": "In our tests on 11 semiconductors with no atom heavier than tellurium, r²SCAN's split-off energies were typically 5% under the measured ones (in Carrier and Wei, arXiv:cond-mat/0403409), while its gaps are usually too narrow, and its spin splittings have had only one test against measurement (Sakano et al., arXiv:1205.3005)."}, "notes": ["The bands, and so the gap, were made self-consistent with spin–orbit coupling, with no atom moved.", "The crystal has an inversion, which with time reversal keeps every level twofold, so no band's spins are split.", "The remaining notes are on the crystal's structure and ground state.", "The gap in r²SCAN is typically 20 to 30% too narrow, by our tests."], "structure": {"cell": {"a": 7.359, "b": 10.535, "c": 11.307, "beta": 107.87}, "sites": [["Y", "4e", 0.0841, 0.115, 0.4095], ["Y", "4e", 0.236, 0.6183, 0.7201], ["Y", "4e", 0.2741, 0.1001, 0.7995], ["Y", "4e", 0.4079, 0.6309, 0.058], ["Ga", "4e", 0.0851, 0.6729, 0.3914], ["Ga", "4e", 0.4463, 0.1678, 0.1209], ["O", "4e", 0.0251, 0.5149, 0.3266], ["O", "4e", 0.0351, 0.2345, 0.7478], ["O", "4e", 0.1179, 0.7393, 0.5455], ["O", "4e", 0.1882, 0.0058, 0.6052], ["O", "4e", 0.3136, 0.2356, 0.9719], ["O", "4e", 0.3213, 0.7315, 0.387], ["O", "4e", 0.3342, 0.0009, 0.3915], ["O", "4e", 0.4333, -0.0018, 0.141], ["O", "4e", 0.4783, 0.2467, 0.7688]], "relaxed_in": "r²SCAN", "starting_structure": "a calculated one from the Materials Project"}, "values": {"r²SCAN_gap_without_the_coupling_eV": 4.28, "r²SCAN_gap_with_the_coupling_eV": 4.28, "valence_top_at": "Γ", "conduction_bottom_at": "Γ", "valence_spin_splitting_meV": 0, "valence_spin_splitting_coefficient_α_eV_Å": 0, "conduction_spin_splitting_meV": 0, "conduction_spin_splitting_coefficient_α_eV_Å": 0}, "ground_state": {"method": "r²SCAN", "program": "dft", "energy_above_hull_meV_per_atom": 29, "magnetic_order": "none"}, "notes_on_the_results": {"notes": ["Without the coupling, neither edge is a threefold level that lies clear of the other bands, so no split-off energy is given."]}, "run_times": {"this_property": ["r²SCAN+SOC single point with band energies (60 atoms, 12 k-points, with a search for the band edges over many further k-points): 93 s on 16 vCPUs (AMD EPYC)."]}}